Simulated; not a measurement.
{"formula": "C10H7F3N2O2", "space_group": "P2_1", "property": "effective masses", "method": {"name": "r²SCAN+rVV10 without spin–orbit coupling or phonons, as the bare bands' conductivity masses, averaged over each edge's carriers at 300 K", "program": "The DFT code and BoltzTraP2 26.3.1"}, "notes": ["A carrier's mass is the harmonic mean over directions.", "The distance to the next band is the least at one k-point, among the states within 0.1 eV of the edge.", "A density-of-states mass gives the effective density of states at 300 K, and can lie under the conductivity mass where a band isn't parabolic.", "Values are capped at 50 mₑ. A heavier mass is only rough, and the interpolation's noise can make it far too light.", "Coordinates of k are in the reciprocal axes of the conventional cell.", "The remaining notes are on the crystal's structure and ground state.", "In a crystal of molecules, the gap in r²SCAN+rVV10 was typically 35 to 45% narrower than by G₀W₀ in our tests."], "structure": {"cell": {"a": 7.837, "b": 6.558, "c": 9.986, "beta": 94.39}, "sites": [["C", "2a", 0.0627, 0, 0.3384], ["C", "2a", 0.2275, 0.8293, 0.0632], ["C", "2a", 0.2406, 0.8631, 0.9272], ["C", "2a", 0.2482, 0.947, 0.3052], ["C", "2a", 0.2659, 0.9852, 0.1556], ["C", "2a", 0.2914, 0.0528, 0.8824], ["C", "2a", 0.2738, 0.7306, 0.3355], ["C", "2a", 0.3153, 0.1762, 0.1107], ["C", "2a", 0.3279, 0.209, 0.9742], ["C", "2a", 0.3673, 0.0785, 0.3998], ["H", "2a", 0.2125, 0.741, 0.8562], ["H", "2a", 0.1878, 0.6807, 0.097], ["H", "2a", 0.3026, 0.0788, 0.7764], ["H", "2a", 0.3437, 0.3002, 0.1806], ["H", "2a", 0.3677, 0.3573, 0.9399], ["H", "2a", 0.3306, 0.2383, 0.395], ["H", "2a", 0.3708, 0.0227, 0.5029], ["O", "2a", 0.3706, 0.7237, 0.6403], ["O", "2a", 0.3963, 0.3965, 0.661], ["N", "2a", 0.291, 0.5592, 0.3573], ["N", "2a", 0.452, 0.5654, 0.6379], ["F", "2a", 0.0501, 0.388, 0.7364], ["F", "2a", 0.0302, 0.1966, 0.3135], ["F", "2a", 0.0401, 0.9644, 0.468]], "relaxed_in": "r²SCAN+rVV10", "starting_structure": "a measured one from the Crystallography Open Database"}, "values": {"electron_mass_mₑ": 34, "electron_masses_by_direction_mₑ": {"along b": 12, "at 5° from c": "over 50", "at 5° from the normal to the bc plane": "over 50"}, "electron_density_of_states_mass_mₑ": 16, "effective_density_of_conduction_states_at_300_K_per_cm3": 1.6e+21, "conduction_bottom_at": "zone-boundary point k = (0, 0, 0.5)", "distance_to_the_next_conduction_band_eV": 0.0, "hole_mass_mₑ": 4.8, "hole_masses_by_direction_mₑ": {"along a": 2.5, "along b": 4.4, "normal to the ab plane": "over 50"}, "hole_density_of_states_mass_mₑ": 5.5, "effective_density_of_valence_states_at_300_K_per_cm3": 3.2e+20, "valence_top_at": "Γ", "distance_to_the_next_valence_band_eV": 0.19}, "ground_state": {"method": "r²SCAN+rVV10", "program": "dft", "energy_above_hull_meV_per_atom": 446, "magnetic_order": "none"}, "notes_on_the_results": {"notes": ["Electrons, whose edge lies at the zone-boundary point k = (0, 0, 0.5): 11.8 mₑ along b, 450 at 5° from c and 650 at 5° from the normal to the bc plane, with a harmonic mean of 34.0. Their density-of-states mass, with all bands and valleys, is 16.1 mₑ. At the edge's own wavevector, the next band lies 0.20 eV higher. Among the states within 0.1 eV of the edge, that vertical distance falls to zero.", "The valence band comes within 0.02 eV of its top at the zone-boundary point k = (0, 0, 0.5) too.", "Holes, whose edge lies at Γ: 2.52 mₑ along a, 4.37 along b and 4400 normal to the ab plane, with a harmonic mean of 4.79. Their band comes within 0.02 eV of that edge at the zone-boundary point k = (0, 0, 0.5), where the gap counts as direct. Their density-of-states mass, with all bands and valleys, is 5.51 mₑ. At the edge's own wavevector, the next band lies 0.28 eV lower. Among the states within 0.1 eV of the edge, that vertical distance falls to about 0.19 eV.", "The remaining notes are on the crystal's structure and ground state.", "Its volume ends 9% smaller than in the measured structure from which it began. The calculation leaves out thermal and zero-point expansion."], "on_the_method": {"known_error": "We have no test on crystals of molecules or on bands as narrow as its electrons' and holes', whose masses depend strongly on the functional, and whose real carriers often hop as small polarons."}}, "run_times": {"this_property": ["r²SCAN+rVV10 single point with band energies, 6 runs (48 atoms, 18 k-points): from 9 s (bands at 1 k-point) to 85 s (bands at 320 k-points) on 16 vCPUs (AMD EPYC), summing to 4.9 min.", "BoltzTraP2, band interpolation and Boltzmann transport (48 atoms, 6 bands, 257 irreducible k-points): 4 s on 4 vCPUs (AMD EPYC).", "Together these used 79 vCPU-minutes."]}}